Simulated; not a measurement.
{"formula": "Sr6Ni2Ag", "space_group": "Immm", "property": "Bader charges", "method": {"name": "r²SCAN, with Bader's analysis of the density", "program": "our DFT code", "known_error": "In our tests on over 100 crystals, our DFT code's and VASP's mean charges of an element differed by 0.01 e in the median, and by about 0.3 e at most, in perchlorates, where our DFT code's match a calculation with all the electrons."}, "notes": ["Sites are numbered by element in the order of the structure's list, and are given only where an element's atoms differ by 0.05 e or more.", "A Bader charge is not an oxidation state: in a salt it's usually smaller, and in an alloy it also counts how the atoms share the space.", "Our own script averages the atoms' charges, and gives any maximum of the density on a bond between two like atoms of a non-metal or metalloid to those atoms.", "Electrons between the atoms, as in an electride, count as an atom's unless the density has a maximum there."], "caution": "The crystal's structure or ground state is in some doubt; see the notes after the results.", "values": {"mean_charges_e": {"Sr": 1.01, "Ni": -1.72, "Ag": -2.04}, "charges_of_unlike_sites_e": {"Sr1": 0.97, "Sr2": 1.01, "Sr3": 1.05, "Ni1": -1.68, "Ni2": -1.77, "Ag1": -1.93, "Ag2": -2.15}, "mean_basin_volumes_Å3": {"Sr": 28.3, "Ni": 37.2, "Ag": 59.9}, "electrons_outside_the_atoms_per_formula_unit": 0.56}, "structure": {"cell": {"a": 10.468, "b": 10.846, "c": 11.115}, "sites": [["Sr", "8l", 0, 0.3011, 0.2094], ["Sr", "8m", 0.1919, 0, 0.1764], ["Sr", "8n", 0.3028, 0.3196, 0], ["Ni", "4g", 0, 0.1057, 0], ["Ni", "4i", 0, 0, 0.3979], ["Ag", "2b", 0, 0.5, 0.5], ["Ag", "2d", 0.5, 0, 0.5]], "relaxed_in": "r²SCAN", "starting_structure": "a calculated one from the Alexandria database"}, "ground_state": {"method": "r²SCAN", "program": "our DFT code", "energy_above_hull_meV_per_atom": 88, "magnetic_order": "ferromagnetic", "kind_of_order_is_decided_in_this_method": false}, "notes_on_the_results": {"notes": ["The density has maxima away from the nuclei, whose 0.56 electrons per formula unit belong to no atom.", "The basins leave out 4% of the cell, where the density is under 0.001 electrons per bohr³ or belongs to no atom.", "The remaining notes are on the crystal's structure and ground state.", "The magnetic order is undecided, since the lowest states are too close to rank with confidence. DFT often gives a metal weak moments that the real one lacks, so this one's may not be real."]}, "run_times": {"this_property": ["Our DFT code, r²SCAN single point with Bader charges (18 atoms, 192 k-points, spin-polarised): 27 min on 16 vCPUs (Intel Xeon)."]}}